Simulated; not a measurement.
{"formula": "Ca6CoN5", "space_group": "P6_3/mcm", "property": "electric field gradients and quadrupole couplings", "method": {"name": "r²SCAN", "program": "dft", "known_error": "In our tests on 74 crystals, none a known magnet or with a U, 83 quadrupole couplings lay typically 10% from the measured ones, but small ones can be far off, and in four salts with nearly degenerate d orbitals Fe's Mössbauer splittings were mostly 1.6 to 3 times too large."}, "notes": ["The gradients are for atoms at rest. Vzz is the tensor's principal value of largest size. A coupling is the size of eQVzz/h, for the isotope's tabulated quadrupole moment Q (Stone, IAEA, INDC(NDS)-0833, 2021). A site's number counts its element's sites in the structure's order.", "The gradients are those of the magnetic state, whose order, uneven filling of the orbitals or slight distortion can give a site a gradient or an asymmetry that the structure's symmetry forbids. Where it makes a site's atoms differ, the largest is given. An NQR line leaves out the hyperfine field of that order, which would split it.", "The remaining notes are on the crystal's structure and ground state.", "r²SCAN can choose the wrong magnetic order, or give one to a crystal that really has none."], "caution": "The crystal's structure or ground state is in some doubt; see the notes after the results.", "values": {"sites": {"Ca": {"Vzz_1e21_V_per_m2": 3.61, "asymmetry": 0.21, "isotope": "43Ca", "quadrupole_coupling_size_MHz": 3.56, "highest_NQR_line_MHz": 0.759}, "Co": {"Vzz_1e21_V_per_m2": 13.4, "asymmetry": 0.01, "Vzz_axis": "along c", "isotope": "59Co", "quadrupole_coupling_size_MHz": 136, "highest_NQR_line_MHz": 29.2}, "N1": {"Vzz_1e21_V_per_m2": -1.02, "asymmetry": 0.0, "isotope": "14N", "quadrupole_coupling_size_MHz": 0.506, "highest_NQR_line_MHz": 0.38}, "N2": {"Vzz_1e21_V_per_m2": 2.5, "asymmetry": 0.38, "isotope": "14N", "quadrupole_coupling_size_MHz": 1.24, "highest_NQR_line_MHz": 1.05}}}, "structure": {"cell": {"a": 6.234, "c": 12.082}, "sites": [["Ca", "12k", 0.4003, 0, 0.1221], ["Co", "2a", 0, 0, 0.25], ["N", "4d", "1/3", "2/3", 0], ["N", "6g", 0.7085, 0, 0.25]], "relaxed_in": "r²SCAN", "starting_structure": "a guess, made by putting other elements into another crystal's structure, and relaxing or resizing it with learned potentials"}, "ground_state": {"method": "r²SCAN", "program": "dft", "energy_above_hull_meV_per_atom": 0, "magnetic_order": "antiferromagnetic"}, "notes_on_the_results": {"notes": ["By Löwdin's projections, Co's d orbitals hold 7.30 electrons, and dxy + dx²−y² − (dxz + dyz)/2 − dz² is −0.27, with z along the axis of Vzz. These counts move charge from anions to cations, so they compare only between sites with like neighbours, and to about 0.03 electron. A positive imbalance makes Vzz more positive, but uneven p orbitals, which aren't counted, often outweigh it.", "The remaining notes are on the crystal's structure and ground state.", "Without a U, the gap in r²SCAN of a compound with moments on an open d shell can be several times too narrow."]}, "run_times": {"this_property": ["r²SCAN single point with electric field gradients (48 atoms, 54 k-points, spin-polarised): 49 s on 16 vCPUs (AMD EPYC).", "r²SCAN single point (48 atoms, 54 k-points, spin-polarised): 65 s on 16 vCPUs (AMD EPYC).", "Together these used 30 vCPU-minutes."]}}